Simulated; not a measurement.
{"subject": "Segregation of W in place of Ni to the Σ5 (310)[001] symmetric tilt boundary of NiSi2 (fluorite)", "series": ["Guests in place of Ni at the Σ5 (310)[001] symmetric tilt boundary of NiSi2 (fluorite), in which the guest changes", "W in place of Ni at the grain boundaries of NiSi2 (fluorite), in which the boundary changes"], "method": "Plane-wave PAW r²SCAN, at a cutoff of 480 eV, with no spin–orbit coupling, zero-point energy or entropy. The periodic cell has 168 sites and one guest for every 0.92 nm² of the boundary, 10.1 Å from its images. Its size is fixed, and its second boundary, whose atoms are held, is 12.3 Å away. The learned potential PET-MAD proposed forms at the boundary from 47 starts. r²SCAN relaxed 7 of those forms, mostly the likeliest to be lowest. The perfect crystal, in a cell of 96 sites, was searched likewise. Throughout, the perfect crystal included, the guest replaces one Ni atom. It may prefer another sort of site, which isn't compared here. A guest beside a vacancy wasn't tried, and a large one may lie lower there. Relaxations ran to 0.015 eV/Å, looser than the program's default, on 4 k-points with a Gaussian smearing of 0.25 eV. Each energy is a single point on 28 k-points, at a smearing of 0.15 eV, with a search for lower electronic states, extrapolated to no smearing. In those the program solves a few k-points and interpolates to the rest, which isn't its default, and the search's trials take a coarser mesh. The other cells' meshes are about as dense. The other methods are such single points on r²SCAN's lowest structures, scaled to their own volume of NiSi2: PBEsol (360 eV, lengths × 1.0007) and RPBE (360 eV, lengths × 1.0174). Neighbours are an element's atoms up to 1.25 times as far as its nearest. A segregation energy is a form's energy less that of the guest's lowest form in the perfect crystal, so a negative one means that the boundary binds it. Whether the guest would dissolve or precipitate isn't tested.", "known_errors": "In our tests on 6 cases in conducting compounds, twice the area moved the lowest segregation energy by 0.03 eV on average (3% of the mean size, and at most 0.05 eV), and the change in the work of separation by 0.02 eV on average (2% of the mean size, and at most 0.03 eV). Harder searches on other potentials found a form over 0.05 eV lower, in the bulk or at the boundary, in 1 of 20 random cases, and on the faces in 1 of 20. The wider cells were of NiAl, RuAl and TiN, the searches were in those, ZrN and TaN, and neither had a silicide or an antisite. ", "lab_check": "Too few measurements could be compared to pass or fail our segregation energies in conducting compounds. Against the only one, a loosely measured free energy in NiAl, r²SCAN bound the guest too strongly, by 438% of the measured size.", "clean_boundary": {"method": "r²SCAN", "crystal": "fluorite", "sigma": 5, "disorientation_deg": 36.87, "energy_J_m2": 0.841, "excess_volume_A": 0.36, "roomiest_hole_radius_A": 2.58, "roomiest_hole_radius_in_the_bulk_A": 2.33, "repeat_in_coincidence_cells": 1, "found_by": "A search of 4,698 trials on interatomic potentials, ranked by the learned PET-MAD, varied the grains' slide, the boundary's number of atoms and its repeat, at the crystal's composition. r²SCAN relaxed the lowest candidates, and this is the lowest of those that ended soundly, or the simplest that ties with it."}, "in_the_perfect_crystal": [{"form": "in place of Ni", "r²SCAN": {"site_without_the_guest": {"neighbours": "8 Si at a mean 2.33 Å", "Voronoi_volume_A3": 11.0}, "guest_to_neighbours_A": {"Si": [2.44, 2.44, 2.44, 2.44, 2.44, 2.44, 2.44, 2.44]}, "guest_Voronoi_volume_A3": 12.5, "largest_move_of_the_host_A": 0.1, "guest_Bader_charge_e": -0.32, "guest_Hirshfeld_moment_muB": 0.0}, "PBEsol": {"guest_Hirshfeld_moment_muB": 0.0}, "RPBE": {"guest_Hirshfeld_moment_muB": 0.0}}], "at_the_boundary": [{"form": "off its site, 0.9 Å from the plane, with one Ni site left empty 2.7 Å away", "such_places_per_nm2": 2.18, "r²SCAN": {"site_without_the_guest": {"neighbours": "5 Si at a mean 2.38 Å and 3 Ni at a mean 2.55 Å", "Voronoi_volume_A3": 13.3}, "guest_off_that_site_A": 2.7, "guest_to_neighbours_A": {"Si": [2.47, 2.49, 2.5, 2.52, 2.53, 2.53, 2.59, 2.84], "Ni": [2.75, 2.8, 2.85, 2.93, 2.96]}, "guest_Voronoi_volume_A3": 13.1, "largest_move_of_the_host_A": 0.34, "guest_Bader_charge_e": 0.38, "guest_Hirshfeld_moment_muB": 0.0, "segregation_energy_eV": -0.82}, "PBEsol": {"guest_Hirshfeld_moment_muB": 0.0}, "RPBE": {"guest_Hirshfeld_moment_muB": 0.0}}, {"form": "in place of Ni, 0.9 Å from the plane", "such_places_per_nm2": 2.18, "r²SCAN": {"site_without_the_guest": {"neighbours": "7 Si at a mean 2.35 Å and 1 Ni at a mean 2.51 Å", "Voronoi_volume_A3": 11.9}, "guest_to_neighbours_A": {"Si": [2.4, 2.45, 2.46, 2.47, 2.47, 2.48, 2.5], "Ni": [2.94]}, "guest_Voronoi_volume_A3": 14.4, "largest_move_of_the_host_A": 1.2, "guest_Bader_charge_e": 0.02, "guest_Hirshfeld_moment_muB": 0.0, "segregation_energy_eV": -0.31}}, {"form": "in place of Ni, 1.0 Å from the plane (the roomiest site)", "such_places_per_nm2": 2.18, "r²SCAN": {"site_without_the_guest": {"neighbours": "7 Si at a mean 2.38 Å and 1 Ni at a mean 2.72 Å", "Voronoi_volume_A3": 13.3}, "guest_to_neighbours_A": {"Si": [2.44, 2.45, 2.46, 2.49, 2.49, 2.51, 2.65], "Ni": [2.85]}, "guest_Voronoi_volume_A3": 15.8, "largest_move_of_the_host_A": 0.19, "guest_Bader_charge_e": 0.12, "guest_Hirshfeld_moment_muB": 0.0, "segregation_energy_eV": -0.29}}, {"form": "in place of Ni, 1.9 Å from the plane", "such_places_per_nm2": 2.18, "r²SCAN": {"site_without_the_guest": {"neighbours": "7 Si at a mean 2.31 Å", "Voronoi_volume_A3": 11.7}, "guest_to_neighbours_A": {"Si": [2.38, 2.4, 2.4, 2.43, 2.47, 2.47, 2.48]}, "guest_Voronoi_volume_A3": 13.6, "largest_move_of_the_host_A": 0.2, "guest_Bader_charge_e": -0.06, "guest_Hirshfeld_moment_muB": 0.0, "segregation_energy_eV": 0.21}}, {"form": "in place of Ni, 2.3 Å from the plane", "such_places_per_nm2": 2.18, "r²SCAN": {"site_without_the_guest": {"neighbours": "8 Si at a mean 2.32 Å", "Voronoi_volume_A3": 10.8}, "guest_off_that_site_A": 0.75, "guest_to_neighbours_A": {"Si": [2.44, 2.46, 2.5, 2.52, 2.55, 2.57, 2.6, 2.64], "Ni": [3.01, 3.14, 3.23]}, "guest_Voronoi_volume_A3": 13.7, "largest_move_of_the_host_A": 0.72, "guest_Bader_charge_e": 0.04, "guest_Hirshfeld_moment_muB": 0.0, "segregation_energy_eV": 0.38}}, {"form": "in place of Ni, 3.5 Å from the plane", "such_places_per_nm2": 2.18, "r²SCAN": {"site_without_the_guest": {"neighbours": "8 Si at a mean 2.34 Å", "Voronoi_volume_A3": 11.1}, "guest_to_neighbours_A": {"Si": [2.43, 2.43, 2.47, 2.48, 2.5, 2.5, 2.5, 2.5]}, "guest_Voronoi_volume_A3": 13.2, "largest_move_of_the_host_A": 0.28, "guest_Bader_charge_e": -0.19, "guest_Hirshfeld_moment_muB": 0.0, "segregation_energy_eV": 0.54}}, {"form": "in place of Ni, 2.0 Å from the plane (the tightest site)", "such_places_per_nm2": 2.18, "r²SCAN": {"site_without_the_guest": {"neighbours": "7 Si at a mean 2.30 Å and 1 Ni at a mean 2.43 Å", "Voronoi_volume_A3": 10.7}, "guest_to_neighbours_A": {"Si": [2.39, 2.42, 2.46, 2.46, 2.47, 2.48, 2.54], "Ni": [2.54]}, "guest_Voronoi_volume_A3": 13.4, "largest_move_of_the_host_A": 0.49, "guest_Bader_charge_e": -0.02, "guest_Hirshfeld_moment_muB": 0.0, "segregation_energy_eV": 1.06}}], "lowest_form": {"segregation_energy_eV": {"r²SCAN": -0.82, "PBEsol": -0.88, "RPBE": -0.82}, "agreement": "The methods agree on the sign. In r²SCAN, PBEsol and RPBE the boundary binds the guest. They span 0.06 eV, or 7% of the largest."}, "cohesion": {"method": "The cell is parted at the weakest cut that was found for the clean boundary (others may be as weak) by 13 Å of vacuum, with a dipole correction, and relaxed. The change in the work of separation is the guest's energy on the faces less that in its lowest form at the boundary (Rice and Wang's measure), so a positive one strengthens it and a negative one embrittles it. This is ideal brittle parting, with no plasticity, and it matters only as far as the guest gathers there. r²SCAN relaxed 5 of the potential's forms on the faces.", "lab_check": "Too few measurements could be compared to pass or fail our changes to cohesion in conducting compounds. r²SCAN had the right sign for 0 of 2 guests that mechanical tests find to strengthen NiAl's boundaries, or for 2 of 2 with the guest left where the cut finds it. No other compound was checked.", "doubts": ["Some of these results are doubtful; see the notes after them."], "with_the_guest_in_its_lowest_form_on_or_just_under_either_face": {"form": "2.8 Å beneath the outermost plane of a face that ends in Ni, with one Ni site left empty 2.1 Å away", "r²SCAN": {"site_without_the_guest": {"neighbours": "4 Si at a mean 2.22 Å"}, "guest_off_that_site_A": 2.1, "guest_to_neighbours_A": {"Si": [2.39, 2.4, 2.43, 2.43, 2.66, 2.66, 2.67, 2.67], "Ni": [2.71, 2.76, 2.76, 2.76, 2.92]}, "guest_Voronoi_volume_A3": 12.6, "largest_move_of_the_host_A": 0.25, "guest_Bader_charge_e": 0.17, "guest_Hirshfeld_moment_muB": 0.0, "change_in_work_function_eV": -0.04, "segregation_energy_eV": -0.86}, "PBEsol": {"guest_Hirshfeld_moment_muB": 0.0}, "RPBE": {"guest_Hirshfeld_moment_muB": 0.0}, "change_in_work_of_separation_eV_per_guest": {"r²SCAN": -0.04, "PBEsol": -0.23, "RPBE": -0.08}}, "with_the_guest_left_where_that_cut_finds_it": {"form": "1.4 Å beneath the outermost plane of a face that ends in Ni, though open to the vacuum, with one Ni site left empty on the other face", "r²SCAN": {"site_without_the_guest": {"neighbours": "6 Si at a mean 2.30 Å"}, "guest_to_neighbours_A": {"Si": [2.43, 2.43, 2.47, 2.47, 2.49, 2.49], "Ni": [2.61, 2.75, 2.77, 2.77, 2.78]}, "largest_move_of_the_host_A": 1.43, "guest_Bader_charge_e": 0.23, "guest_Hirshfeld_moment_muB": 0.34, "change_in_work_function_eV": 0.07}, "PBEsol": {"guest_Hirshfeld_moment_muB": 0.0}, "RPBE": {"guest_Hirshfeld_moment_muB": 0.0}}, "notes_on_the_results": {"doubts": ["A form that counts on the faces moves three or more of the host's atoms by over 0.6 Å in this narrow cell, so its energy may depend on the coverage. ", "So its faces are metastable, and the value of a guest that disturbs them is unsure by up to about 0.9 eV."]}}, "structure": {"about": "The lowest form at the boundary, relaxed in r²SCAN, in Å, from the guest outwards. The boundary is normal to z.", "cell": [[5.386, 8.516, 0.0], [-5.386, 8.516, 0.0], [0.0, 0.0, 24.56]], "atoms": "W 0.00 0.00 0.00; Si -1.54 0.24 -1.92; Si 1.47 0.97 1.75; Si -1.54 0.95 1.73; Si -0.03 2.25 -1.14; Si -1.41 -1.88 0.95; Si 1.61 0.46 -1.90; Si 1.42 -1.81 1.20; Ni 2.74 -0.25 0.07; Ni -0.03 -0.85 2.67; Si 1.60 -2.04 -1.17; Ni -2.84 -0.28 -0.01; Ni -0.01 2.76 0.99; Ni 0.14 -1.21 -2.69; Si 1.50 2.97 -2.80; Si -1.41 -4.11 0.18; Si -1.42 2.98 -2.84; Si 1.43 -4.18 0.22; Si -3.97 0.35 -1.93; Si 4.05 0.14 -1.84; Si 4.03 0.91 1.73; Si -4.06 0.90 1.69; Si -4.02 -1.76 1.20; Si 4.04 -1.79 1.10; Si 1.31 0.02 4.37; Si 1.52 4.29 0.22; Si -1.35 3.39 2.75; Si -1.38 0.01 4.36; Si 1.28 3.41 2.78; Si -1.36 -2.50 3.62; Si -1.23 -0.46 -4.44; Si -1.49 4.39 0.14; Si 1.29 -2.53 3.67; Ni -2.63 1.21 -3.68; Si 1.42 -0.44 -4.45; Si -1.27 -2.95 -3.43; Ni 2.67 1.71 3.56; Ni 2.80 1.23 -3.66; Ni -2.73 1.70 3.56; Ni 2.68 -3.43 2.10; Ni -2.75 -3.40 2.10; Si 1.36 -3.00 -3.58; Ni -2.69 -3.87 -1.83; Ni 2.58 -4.00 -1.85; Si -1.26 2.09 -5.32; Ni 0.06 3.80 -4.45; Ni -0.01 -5.78 1.04; Si 1.41 2.09 -5.30; Si 4.00 0.03 4.38; Si -1.36 -5.09 2.76; Si 1.29 -5.10 2.79; Si -4.06 0.03 4.39; Si 1.32 2.59 5.28; Si -3.95 -0.46 -4.54; Si -1.42 2.59 5.28; Ni -0.04 0.88 6.05; Si 4.13 -0.44 -4.52; Ni 2.66 -1.65 5.32; Ni -0.05 -4.23 4.50; Ni 0.08 0.40 -6.18; Ni -2.71 -1.65 5.33; Ni -0.06 4.28 4.50; Ni -2.56 -2.15 -5.30; Si -1.34 -5.49 -2.76; Ni 2.75 -2.16 -5.26; Si 1.37 -5.62 -2.78; Ni 0.05 -4.71 -4.46; Si 1.18 6.36 -1.13; Ni -1.31 6.38 -1.15; Si -0.08 -6.54 -1.01; Si -1.31 5.51 -3.45; Si 1.45 5.50 -3.61; Si -3.98 2.11 -5.33; Si 1.30 -0.78 6.97; Si 1.30 -3.35 6.18; Si -1.36 -0.78 6.98; Si 1.29 5.99 3.70; Si -1.35 6.01 3.66; Si -1.38 -3.36 6.18; Si -1.27 -1.28 -7.02; Si 1.45 -1.28 -7.01; Si -1.26 -3.85 -6.12; Si 1.43 -3.85 -6.12; Si -1.27 4.68 -6.09; Ni 0.13 7.24 -2.93; Si 1.44 4.67 -6.11; Ni -2.61 2.96 -6.96; Si 1.32 -5.92 5.28; Ni 2.76 2.96 -6.96; Si -1.41 -5.91 5.29; Si -1.41 1.75 7.74; Si 1.28 1.75 7.78; Si -1.26 1.27 -7.88; Si 4.02 -0.78 6.98; Si 1.44 1.26 -7.88; Si -4.08 -0.77 6.97; Si -3.91 -1.27 -7.01; Si 1.30 5.16 6.17; Ni -0.02 7.69 2.72; Si -1.39 5.16 6.17; Si 4.09 -1.28 -7.00; Ni -0.01 -2.48 7.84; Ni 2.62 3.47 6.99; Ni -2.77 3.47 6.99; Ni 0.10 -2.98 -7.79; Si -1.25 -6.42 -5.32; Si 3.98 1.75 7.75; Si -3.94 1.27 -7.91; Si -4.11 1.75 7.78; Si 4.12 1.28 -7.91; Ni 2.64 0.10 8.62; Ni -2.74 0.10 8.62; Ni -2.60 -0.39 -8.72; Ni 2.78 -0.40 -8.71; Si -1.23 3.83 -8.59; Si 1.41 3.82 -8.63; Ni 0.10 5.55 -7.77; Si -1.39 -4.18 8.66; Ni -0.13 2.56 9.37; Ni -0.04 -7.63 6.05; Si -1.37 -1.58 9.52; Si 1.42 -1.68 9.50; Si -1.39 4.34 8.66; Ni 0.10 2.11 -9.56; Si -1.24 -2.09 -9.51; Si 1.43 -2.11 -9.53; Si -1.24 -4.69 -8.60; Ni -0.01 6.04 7.83; Si 1.34 -4.22 8.87; Si 1.42 -4.70 -8.64; Si 1.34 4.30 8.87; Ni 0.08 -8.09 -6.22; Si -3.97 -1.68 9.50; Si 4.02 -1.58 9.52; Si -1.45 0.92 10.38; Si -3.97 -2.10 -9.52; Si 1.43 1.18 10.46; Si -1.27 0.39 -10.59; Si 1.48 0.39 -10.58; Ni -0.13 -5.96 9.37; Si 3.93 0.92 10.38; Ni -2.60 -3.80 -10.19; Ni 2.80 -3.81 -10.20; Si -3.96 1.18 10.46; Ni -2.54 -3.25 10.47; Si 0.15 -0.66 11.25; Si -3.90 0.40 -10.59; Ni 2.85 -3.25 10.47; Ni 0.10 -1.44 -11.27; Si 4.11 0.39 -10.59; Ni 0.10 -6.40 -9.57; Si -1.23 6.42 -9.50; Si -1.28 3.05 -11.07; Si 1.45 3.04 -11.19; Si -1.23 3.42 11.14; Ni 1.27 3.44 11.16; Si -1.23 -5.10 11.14; Ni 1.27 -5.07 11.16; Si -1.29 -5.45 -11.08; Si -1.41 -2.98 -12.06; Si 1.45 -5.47 -11.19; Ni -2.53 1.57 -12.24; Si 1.51 -3.12 -12.12; Ni 2.85 1.57 -12.24; Ni 0.10 7.07 -11.27; Si -1.41 5.53 -12.06; Si 1.51 5.39 -12.12; Si 0.15 7.86 11.25"}, "run_times": ["relaxations with the learned potential PET-MAD, which propose the guest's sites, 3 runs (96 to 168 atoms): 70 to 385 s each on 16 vCPUs (AMD EPYC, Intel Xeon).", "r²SCAN relaxation, 15 runs (96 to 168 atoms): 52 to 1,281 s each on 8 vCPUs (AMD EPYC, AMD EPYC 9755, Intel Xeon).", "r²SCAN single point, with a search for lower electronic states, in the DFT code, 2 runs (96 atoms): 416 to 488 s each on 8 vCPUs (AMD EPYC, Intel Xeon).", "PBEsol stresses of the perfect crystal, for its lattice, in the DFT code (3 atoms): 6 s on 16 vCPUs (AMD EPYC).", "PBEsol single point, with a search for lower electronic states, in the DFT code, 2 runs (96 atoms): 155 to 178 s each on 8 vCPUs (AMD EPYC, Intel Xeon).", "RPBE stresses of the perfect crystal, for its lattice, in the DFT code (3 atoms): 6 s on 16 vCPUs (AMD EPYC).", "RPBE single point, with a search for lower electronic states, in the DFT code, 2 runs (96 atoms): 171 to 210 s each on 8 vCPUs (AMD EPYC).", "r²SCAN single point, with a search for lower electronic states, in the DFT code, 3 runs (168 atoms): 38 to 82 s each on one H100.", "r²SCAN single point, with a search for lower electronic states, in the DFT code, 7 runs (168 atoms): 724 to 1,635 s each on 16 vCPUs (AMD EPYC, Intel Xeon, Intel Xeon 6975P-C).", "PBEsol single point, with a search for lower electronic states, in the DFT code, 3 runs (168 atoms): 22 to 31 s each on one H100.", "PBEsol single point, with a search for lower electronic states, in the DFT code, 2 runs (168 atoms): 21 to 25 s each on one H200.", "RPBE single point, with a search for lower electronic states, in the DFT code, 3 runs (168 atoms): 27 to 41 s each on one H100.", "RPBE single point, with a search for lower electronic states, in the DFT code, 2 runs (168 atoms): 23 s each on one H200.", "r²SCAN relaxation (168 atoms): 20 s on one H200.", "r²SCAN relaxation, 4 runs (168 atoms): 127 to 275 s each on 16 vCPUs (AMD EPYC, Intel Xeon 6975P-C).", "r²SCAN relaxation, 4 runs (168 atoms): 14 to 21 s each on one H100.", "r²SCAN single point, with a search for lower electronic states, in the DFT code (168 atoms): 51 s on one H200."]}